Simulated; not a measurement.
{"formula": "Sc4CP2", "space_group": "Pbam", "property": "magnetic moments under pressure", "method": {"name": "r²SCAN, from cells of slightly less and more volume with the shape and atoms relaxed, at 0 K", "program": "dft", "known_error": "In our tests of r²SCAN on three strongly magnetic metals, the net moment's fall with pressure was within 12% of the measured one in two of them, but three times too small in YFe₂, and in 29 crystals whose d ln m/d ln V was 1 or more, another meta-GGA found no magnetic order in half, and typically differed by a factor of two in the rest."}, "caution": "The crystal's structure or ground state is in some doubt; see the notes after the results.", "structure": {"cell": {"a": 6.512, "b": 10.459, "c": 3.684}, "sites": [["Sc", "4g", 0.1233, 0.1966, 0], ["Sc", "4h", 0.218, 0.9471, 0.5], ["C", "2a", 0, 0, 0], ["P", "4h", 0.0863, 0.6787, 0.5]], "relaxed_in": "r²SCAN", "starting_structure": "a calculated one from the Alexandria database"}, "values": {"log_moment_slope_with_log_volume": 2.51, "hydrostatic_bulk_modulus_GPa": 106}, "ground_state": {"method": "r²SCAN", "program": "dft", "energy_above_hull_meV_per_atom": 13, "magnetic_order": "ferromagnetic", "kind_of_order_is_decided_in_this_method": false}, "notes_on_the_results": {"notes": ["With 2% less and more volume (steps of 0.02 in ln V), and the shape and atoms relaxed, in the same magnetic order, the pressure changes by +2.20 and −2.03 GPa, which is a bulk modulus of 106 GPa. Each 1% of volume changes a by 0.29%, b by 0.37% and c by 0.34%.", "The integral of the spin density's size, which is 0.20 μB per atom, changes by −4.74% when squeezed and by +5.30% when stretched, so d ln m/d ln V is 2.51. The net moment changes by −0.057 and +0.063 μB per formula unit.", "The remaining notes are on the crystal's structure and ground state.", "The magnetic order is undecided, since a rougher run with opposed spins, which are slight within the atomic spheres, ended near or below parallel spins and wasn't followed up. DFT often gives a metal weak moments that the real one lacks, so this one's may not be real."]}, "run_times": {"this_property": ["r²SCAN relaxation in a fixed cell, 6 runs (14 atoms, 352 k-points, spin-polarised): from 36 s (2 steps) to 54 s (3 steps) on 16 vCPUs (AMD EPYC), summing to 4.8 min."]}}